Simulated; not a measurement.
{"formula": "Zr6ON", "space_group": "R32", "property": "phonon-limited electrical resistivity", "method": {"name": "Harmonic phonons and their coupling to the electrons by linear response in r²SCAN, without spin–orbit coupling, and then the Boltzmann equation, whose result our own script scales to the converged plasma energy", "program": "dft", "known_error": "In our tests it gave 0.35 to 1.6 times the measured resistivities of 37 compounds, and typically 0.85 times."}, "notes": ["The mesh of phonons stands for a supercell 11 Å wide. The electrons' smearing of 0.4 eV, with which the phonons were calculated, can hide a weak charge-density wave. For the sums over the Fermi surface, the phonons and their coupling were interpolated onto a much denser mesh.", "The resistivity that is given without an axis is the inverse of the conductivity's mean over directions, the mean free path is a mean too, and the plasma energy a root mean square.", "In our tests on 20 superconductors, λ in r²SCAN was typically 1.5 times the value inferred from experiment."], "caution": "Some of these results are doubtful; see the notes after them.", "values": {"resistivity_300K_microohm_cm": 150, "resistivity_by_axis_300K_microohm_cm": {"a": 140, "c": 170}, "resistivity_rise_300K_percent_per_K": 0.38, "resistivity_77K_microohm_cm": 21, "resistivity_of_8nm_wire_along_best_of_three_axes_300K_microohm_cm": 180, "current_weighted_mean_free_path_300K_nm": 2.1, "drude_lifetime_300K_fs": 8.3, "electronic_thermal_conductivity_by_wiedemann_franz_300K_W_per_m_K": 4.8, "plasma_energy_eV": 2.0, "plasma_energy_by_axis_eV": {"a": 2.0, "c": 1.9}, "root_mean_square_fermi_speed_1e6_m_per_s": 0.19, "states_of_both_spins_at_fermi_level_per_eV_per_atom": 0.76, "electron_phonon_coupling_lambda": 0.54, "transport_electron_phonon_coupling": 0.52, "phonon_energy_below_which_half_of_the_transport_coupling_lies_meV": 20, "phonon_energy_below_which_half_of_the_resistivity_at_77K_lies_meV": 18}, "structure": {"cell": {"a": 5.656, "c": 31.4}, "sites": [["Zr", "9d", 0.3411, 0, 0], ["Zr", "9e", 0.3487, 0, 0.5], ["Zr", "18f", 0.0031, 0.6561, 0.9164], ["O", "6c", 0, 0, 0.3746], ["N", "6c", 0, 0, 0.2087]], "relaxed_in": "r²SCAN", "starting_structure": "a calculated one, made by putting other elements into a structure from the Materials Project or the Crystallography Open Database and relaxing it with the learned potential PET-OMat"}, "ground_state": {"method": "r²SCAN", "program": "dft", "energy_above_hull_meV_per_atom": 6, "magnetic_order": "none"}, "notes_on_the_results": {"notes": ["In μΩ cm, the resistivity is 1207 times the transport coupling, λ_tr, over the square of the plasma energy in eV, times 0.93 for how fully 300 K excites the phonons, and times 1.00 for the rest: the current favours the states that scatter least, and the bands change within kT of the Fermi level. The rise with temperature and the value at 77 K are by Ziman's formula, which at 77 K lay 10 to 80% above the full Boltzmann equation in our tests.", "The mean free path is so short that a real crystal's resistivity would begin to saturate, below the value given. The wire is a square one along a, the best of three directions at right angles, whose walls scatter every electron diffusely. Wires in other directions may differ: in our two tests on cubic metals, they gave up to 7% more in NiAl, and about twice as much in ReO₃.", "The mean free path isn't scaled to the converged plasma energy, and its convergence with the mesh for the Fermi surface wasn't checked. With an eighth of the points on the mesh for the Fermi surface, the resistivity comes out within 1%, and the wire's differs by under 1%. The full mesh's density of states is within 3% of the converged one. The phonons' own mesh wasn't refined. At q = (0, 0, 1.5) and q = (0.5, 0, 0.5) in the reciprocal axes of the cell that is given, where a distortion would double the primitive cell, the phonons are merely interpolated, so an instability there could be missed.", "The remaining notes are on the crystal's structure and ground state.", "The crystal lies 6 meV per atom above another structure of this formula, one from Alexandria in space group P-31c."]}, "run_times": {"this_property": ["r²SCAN single point (16 atoms, 32 k-points): 7 s on 4 vCPUs (AMD EPYC).", "r²SCAN single point (16 atoms, 392 k-points): 14 s on 16 vCPUs (AMD EPYC).", "r²SCAN relaxation (16 atoms, 196 k-points, 3 steps): 15 s on 16 vCPUs (AMD EPYC).", "r²SCAN DFPT electron–phonon coupling with its ground state, Boltzmann resistivity and Eliashberg equations (16 atoms, 108 k-points, 4-point q-mesh, 2,048-point fine k- and q-mesh): 36 min on 60 vCPUs (Intel Xeon).", "Together these used 36 vCPU-hours."]}}